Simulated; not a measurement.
{"formula": "Bi2GeO5", "space_group": "Cmc2_1", "property": "vacancy", "of": {"defect": "Ge vacancy", "charge": 0}, "method": {"name": "r²SCAN supercell, relaxed in a fixed cell", "program": "dft", "known_error": "In 25 pure metals the vacancy's energy was 0.3 eV from the measured one on average and up to 1.1 eV off, and five vacancies other than O's in compounds with a gap were 0.2 to 1.1 eV too low; no alloy or metallic compound was checked, and of magnetic compounds only two oxides, whose O vacancies were 0.3 and 0.9 eV too high."}, "notes": ["Those differ slightly, which adds to the error of any difference between the runs, and can by itself fail a check.", "It is in a supercell of 96 atoms that repeats every 10.8 Å.", "In the compound the chemical potential of Ge is at most its element's, and wherever it is lower, the vacancy costs less by as much.", "Only the neutral defect was calculated, though in a crystal with a gap a charged one may cost less.", "The values leave out spin–orbit coupling.", "The remaining notes are on the crystal's structure and ground state.", "With spin–orbit coupling a gap in r²SCAN is usually too narrow, so it needn't be nearer the real one than the gap without."], "caution": "Some of these results are doubtful; see the notes after them.", "structure": {"cell": {"a": 15.722, "b": 5.519, "c": 5.401}, "sites": [["Bi", "8b", 0.1684, 0.2193, 0], ["Ge", "4a", 0, 0.3138, 0.4578], ["O", "4a", 0, 0.4163, 0.7719], ["O", "8b", 0.0959, 0.1682, 0.4065], ["O", "8b", 0.2481, 0.0146, 0.7236]], "relaxed_in": "r²SCAN", "starting_structure": "a calculated one from the Materials Project"}, "values": {"formation_energy_with_its_atom_put_in_its_element_eV": 7.0, "the_same_with_no_atom_moved_eV": 11.69, "element_as": "Ge (space group Fd-3m)", "change_of_net_moment_muB": 2.0}, "ground_state": {"method": "r²SCAN", "program": "dft", "energy_above_hull_meV_per_atom": 9, "magnetic_order": "none"}, "notes_on_the_results": {"notes": ["Relaxing moves the nearest atoms: 4 O by between 0.58 Å inwards and 0.63 Å outwards. The distances that shorten by 0.4 Å or more, to under 3.6 Å, are 1 O–O from 3.01 to 1.20 Å, 2 Bi–O from 3.12 to 2.66 Å, 1 Ge–O from 3.75 to 3.07 Å, 2 O–O from 3.63 to 3.22 Å, 2 O–O from 3.99 to 3.27 Å and 2 O–O from 3.99 to 3.58 Å.", "The crystal's gap in r²SCAN is 3.01 eV, and the vacancy leaves 2.0 empty states in it, about 1.4 eV above the valence band. Its filled levels lie up to about 0.3 eV above the valence band.", "Many real oxides, nitrides and halides trap a hole on one or two anions beside a cation's vacancy, and a functional without exact exchange tends to spread it. So such a vacancy's empty levels may lie much deeper in the gap, and nothing here shows that it is a shallow acceptor.", "A learned potential (PET-OMat) gave DFT its first guess. It also pushed the atoms around this vacancy to look for other minima, and the lowest that it reached in that way led DFT to the form that counts. Such a search can miss a still lower one. Six further starting structures for DFT had a new bond or two between the vacancy's anions. Those gave no clearly lower form. Also relaxed: the same site from a starting structure with bonded anions, 0.89 eV higher (its largest move is O's 1.92 Å, its shortest new contact is O–O at 1.40 Å and its highest filled level lies about 0.7 eV above the valence band); the same site from a starting structure with bonded anions, 1.78 eV higher (its largest move is O's 1.70 Å, its shortest new contact is O–O at 1.47 Å and its highest filled level lies about 0.6 eV above the valence band); the same site from a starting structure with bonded anions, 2.05 eV higher (its largest move is O's 2.22 Å and its shortest new contact is O–O at 1.39 Å); the same site from the undistorted crystal, 3.35 eV higher; the same site from a starting structure with bonded anions, 4.12 eV higher.", "The remaining notes are on the crystal's structure and ground state.", "Learned potentials relaxed some other structures of this formula and put them higher, and DFT didn't calculate them, so one may still be lower.", "Without spin–orbit coupling, a wide gap in r²SCAN of an oxide of Bi is typically within about 10% of the measured edge of absorption."]}, "run_times": {"this_property": ["The learned potential PET-OMat, relaxations of a supercell with a vacancy (95 atoms, 1 defect position): 2.3 min on 16 vCPUs (Intel Xeon).", "r²SCAN relaxation in a fixed cell, 13 runs (4 k-points): from 41 s (96 atoms, 6 steps) to 2.5 min (95 atoms, spin-polarised, 16 steps) on 16 vCPUs (AMD EPYC), summing to 19 min.", "r²SCAN single point, 20 runs (95 atoms, spin-polarised): from 33 s to 5.9 min (both of those: 4 k-points) on 16 vCPUs, summing to 33 min.", "r²SCAN single point, 2 runs (16 atoms): 9 s (24 k-points) and 15 s (96 k-points) on 4 vCPUs (AMD EPYC).", "r²SCAN single point, 2 runs (95 atoms, 4 k-points, spin-polarised): 2.3 to 2.5 min each on 16 vCPUs (AMD EPYC).", "Together these used 16 vCPU-hours.", "Its runs, timed or not, include those on the perfect crystal, but not any shared ones behind its element's energy."]}}